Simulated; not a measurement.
{"material": "amorphous Si₆₄Ge₃₆ oxide", "nominal_atomic_percent": {"Ge": 12.0, "O": 66.67, "Si": 21.33}, "how_its_cells_were_made": "The learned potential PET-MAD-S 1.6 cooled 6 melts of about 100 atoms (starting temperature 3900 to 4500 K) at 87 to 99 K/ps, with its pressure corrected to DFT's, to 45% of their starting temperature, and then to 300 K in a few ps. VASP, in r²SCAN+rVV10 without spin, then relaxed each glass's atoms and volume at 0 K. Springs kept the hot anions from pairing. So fast a quench leaves more disorder than a real glass has, and the composition may really crystallise or unmix.", "cell": "Number 2 of 6. One cell's values scatter about the glass's.", "atoms_in_the_cell": {"Ge": 12, "O": 66, "Si": 21}, "structure": {"method": "A learned potential's quench, last relaxed in r²SCAN+rVV10 by our DFT code.", "cubic_cell_side_angstrom": 11.466, "positions_angstrom": {"Ge": [[5.58, 7.42, 4.9], [0.64, 6.97, 9.45], [8.51, 3.09, 10.13], [4.36, 2.17, 6.49], [11.31, 0.65, 7.85], [9.53, 8.06, 8.47], [2.61, 11.08, 6.38], [7.24, 10.09, 7.81], [9.4, 2.97, 7.17], [8.71, 1.35, 3.16], [9.88, 8.93, 11.42], [10.73, 4.79, 11.34]], "O": [[0.46, 3.89, 10.43], [11.42, 11.4, 4.23], [4.68, 3.48, 7.59], [7.13, 11.18, 6.47], [5.93, 2.96, 0.84], [8.87, 7.04, 5.34], [1.36, 6.14, 8.08], [1.01, 11.03, 7.12], [8.37, 1.49, 4.87], [4.29, 7.88, 3.79], [0.59, 1.69, 9.02], [9.43, 10.61, 11.3], [1.93, 4.96, 5.71], [1.89, 1.65, 3.13], [9.6, 3.45, 8.84], [9.25, 6.43, 7.9], [2.77, 4.06, 3.28], [4.04, 6.58, 1.61], [4.38, 3.49, 10.3], [8.61, 9.06, 7.38], [3.97, 5.67, 8.98], [4.58, 7.61, 10.71], [7.13, 1.34, 2.41], [6.77, 8.66, 5.32], [7.57, 10.9, 9.31], [5.77, 5.45, 0.02], [4.78, 7.29, 6.44], [9.04, 4.84, 3.65], [9.12, 4.12, 11.38], [7.55, 5.93, 2.0], [9.07, 4.41, 6.24], [0.2, 3.94, 7.59], [4.57, 2.12, 2.9], [2.38, 3.52, 8.71], [3.59, 0.8, 7.25], [7.87, 2.13, 7.31], [11.28, 8.32, 8.68], [9.9, 2.57, 2.72], [0.18, 4.34, 3.92], [6.88, 3.6, 9.91], [2.03, 6.42, 3.52], [0.14, 8.99, 0.37], [3.41, 8.19, 8.48], [6.5, 5.98, 4.44], [5.84, 1.82, 5.64], [10.51, 1.69, 6.66], [6.65, 3.74, 3.26], [3.57, 9.64, 6.42], [8.94, 8.32, 10.06], [8.73, 1.43, 10.56], [6.38, 7.9, 1.02], [9.16, 7.83, 1.07], [3.23, 2.49, 5.22], [9.32, 11.24, 2.76], [10.96, 4.84, 1.6], [10.1, 11.26, 8.79], [5.74, 9.26, 8.01], [11.11, 6.07, 6.09], [10.86, 6.35, 10.54], [2.07, 7.08, 10.41], [9.38, 9.62, 4.84], [2.18, 8.42, 2.05], [1.38, 10.81, 2.11], [2.5, 11.14, 4.64], [11.08, 9.15, 2.91], [7.91, 8.26, 3.18]], "Si": [[5.21, 6.87, 0.52], [3.17, 2.53, 3.61], [0.84, 9.3, 1.83], [3.87, 4.06, 8.88], [7.76, 7.51, 1.78], [7.29, 1.26, 6.06], [0.83, 3.28, 8.98], [9.52, 5.97, 6.36], [7.45, 5.13, 3.4], [10.3, 10.34, 3.71], [3.51, 7.08, 9.63], [0.82, 5.27, 6.84], [5.75, 3.91, 11.04], [8.97, 11.42, 9.97], [1.68, 4.95, 4.09], [1.42, 0.16, 3.52], [6.04, 2.54, 2.38], [10.35, 4.14, 2.95], [3.14, 7.32, 2.76], [8.28, 8.43, 4.74], [4.42, 8.62, 7.32]]}}, "density": {"method": "The volume that VASP's r²SCAN+rVV10 gave after the learned potential's quench.", "known_error": "It was 4% from the measured density (root mean square) in 45 oxide glasses and dense films.", "g_per_cm3": 2.77}, "thermal_conductivity": {"method": "Calculated by the harmonic theory of Allen and Feldman, in r²SCAN+rVV10 without spin, by our plane-wave PAW DFT code. That relaxed the cell's atoms again at its volume, to 0.003 eV/Å, and found its force constants by perturbation theory, at 500 eV and Γ. They were interpolated to 4×4×4 wavevectors, with the long-ranged forces of the Born charges. A mode's diffusivity sums its couplings to the others by the heat flux, and we gave that sum's delta function a Gaussian's standard deviation of 1.4 meV, which is four spacings of the lower half of the modes. The modes have Bose–Einstein statistics, and the structure is frozen at every temperature. Anharmonicity, the long free paths of sound waves, any electrons' heat and a film's interfaces are left out.", "known_error": "It usually reads low, and it failed its check on films. For about 55 bulk oxide glasses at room temperature, it gave a median 0.8 of the measured value, and 0.65 to 1.1 for eight in ten. About a quarter of those were measured as diffusivities, which we multiplied by our own heat capacities. For 19 oxide and nitride films the median was 0.8 too, but that range was 0.5 to 1.6, and it predicted the changes between one laboratory's films no better than assuming none. In–Zn and In–Ga–Zn oxides read 0.45 to 0.75, and no oxide of Hf or Zr could be checked. Other temperatures are nearly unchecked, and the cold values can be much lower still, as Si₃N₄'s was at 100 K.", "at_300_k_w_per_m_k": 0.735, "along_x_y_and_z_at_300_k_w_per_m_k": [0.859, 0.664, 0.682], "by_temperature_w_per_m_k": {"100 K": 0.414, "150 K": 0.547, "200 K": 0.632, "250 K": 0.691, "300 K": 0.735, "400 K": 0.795, "500 K": 0.834, "600 K": 0.859}}, "dielectric_response": {"method": "Perturbation theory in r²SCAN+rVV10 by our DFT code, on a shifted 2×2×2 mesh, with the ions' part from the harmonic modes at Γ. One soft mode can dominate that part in a cell.", "known_error": "These weren't themselves checked against measurements. In 356 oxide cells both constants were a median 2% above those of a method in VASP, whose static constant erred by about 25% against measured oxides. That one was 1.6 to 1.8 times too high for five of nine films with much La or Zr, and only 0.4 to 0.6 of the four highest measured constants, those of Nb₂O₅, SrTa₂O₆, LaLuO₃ and a bismuth borate.", "electronic_dielectric_constant": 2.32, "static_dielectric_constant": 4.41, "mean_born_charges_e": {"Ge": 3.22, "O": -1.64, "Si": 3.3}}, "run_times": ["r²SCAN+rVV10 relaxation, perturbation theory with a field and Allen–Feldman sums in our DFT code (99 atoms): 504 s on 16 vCPUs (AMD EPYC)."]}